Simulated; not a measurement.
{"formula": "MgTe", "space_group": "Cmcm", "property": "orbital make-up of the electronic states", "method": {"name": "r²SCAN+rVV10, with Löwdin's projections of the states", "program": "our DFT code", "known_error": "In our tests on 61 crystals, our DFT code and VASP agreed within 0.05 eV on a centre and 1 point on a share nine times in ten, but another choice of orbitals often changes a share by 10 to 60% of itself, and typically moves a centre by 0.1 eV, or by 0.3 for an early metal's d and 0.7 for a metal's p."}, "notes": ["Our DFT code projects the states on free atoms' orbitals, made orthogonal by Löwdin's method, and our own script averages over energy, so counts and shares are approximate.", "A shell's centre is the mean energy of the middle 80% of its filled states, over all its element's atoms, and its marks are the means around their 10% and 90% points. Its count includes its share of the bonds, so a formally empty shell has one too.", "Energies are from the valence-band top, and states are counted down to −17 eV. A shell may have gaps between its marks, so its centre is a mean and needn't be a level. Weight in a distant band can pull a mark far out, and the centre too.", "The shares of the highest filled and the lowest empty state are means over any states that are degenerate with them. Those within 0.3 eV can differ, since a flatter band nearby can outweigh that state.", "These states are calculated without spin–orbit coupling, which would split Te 5p.", "The remaining notes are on the crystal's structure and ground state.", "The gap in r²SCAN+rVV10 is typically 20 to 30% too narrow, by our tests.", "With spin–orbit coupling a gap in r²SCAN+rVV10 is usually too narrow, so it needn't be nearer the real one than the gap without."], "caution": "Some of these results are doubtful; see the notes after them.", "structure": {"cell": {"a": 4.657, "b": 13.435, "c": 4.7}, "sites": [["Mg", "4c", 0, 0.2489, 0.25], ["Te", "4c", 0, 0.8677, 0.25]], "relaxed_in": "r²SCAN+rVV10", "starting_structure": "a calculated one from the Open Quantum Materials Database"}, "values": {"filled_shells": {"Te 5s": {"electrons_per_atom": 1.9, "centre_eV": -10.15, "lower_mark_eV": -10.5, "upper_mark_eV": -8.3}, "Te 5p": {"electrons_per_atom": 5.2, "centre_eV": -1.62, "lower_mark_eV": -3.2, "upper_mark_eV": -0.5}}, "shares_within_0.3_eV_of_the_valence_band_top_percent": {"Te 5p": 96, "Te 5s": 1, "the rest": 3}, "shares_within_0.3_eV_of_the_conduction_band_bottom_percent": {"Te 5p": 3, "Te 5s": 1, "the rest": 96}, "shares_of_the_highest_filled_state_percent": {"Te 5p": 96, "Te 5s": 1, "the rest": 3}, "shares_of_the_lowest_empty_state_percent": {"Te 5p": 2, "the rest": 98}}, "ground_state": {"method": "r²SCAN+rVV10", "program": "our DFT code", "energy_above_hull_meV_per_atom": 133, "magnetic_order": "none"}, "notes_on_the_results": {"notes": ["The rest of the states lies in shells that aren't named, such as most elements' outer s, or in no orbital, as between the atoms. At the conduction-band bottom it is so large that the named shells are a poor description. Most metals' empty p shells aren't projected on, so their neighbours' counts and shares take in part of that weight.", "The remaining notes are on the crystal's structure and ground state.", "The crystal lies 133 meV per atom above another structure of this formula, a measured one (COD 1538744) in space group P6_3mc."]}, "run_times": {"this_property": ["Our DFT code, r²SCAN+rVV10 single point with density of states (4 atoms, 6×6×6 k-mesh, 2,028-point k-mesh for the density of states): 11 s on 16 vCPUs (AMD EPYC)."]}}